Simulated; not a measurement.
{"step": "CH3CC* → CH2CC* + H*", "face": "β-Mo₂N(001)", "about": "Part of a network of reactions for the thermal atomic layer deposition of Mo2N on itself. The slab was cut from the crystal at rev-vdW-DF2's lattice (a = 4.244, c = 7.987 Å), and is 10.3 Å thick, with its lowest 67% of atoms held and Mo and N outermost. In rev-vdW-DF2 it had the lowest surface energy of 12 endings with the film's own formula, of 8 low-index faces that aren't polar, each in its smallest cell. In rev-vdW-DF2's tests of this slab with Cl, CO and an adatom, a finer k-mesh than the energies' moved an energy of adsorption by up to 0.03 eV (1.3%), a wider cell (where the site was the same) by 0.01 eV (0.4%), and more held layers by 0.01 eV (0.6%), where the percentages are of those energies' mean size. In rev-vdW-DF2 3.5% of the bulk crystal's phonon modes are imaginary, down to 125i cm⁻¹, so it may distort, though this slab didn't. By that functional's static energies this ending would take up more N wherever the film is stable, so a lone fragment here binds to a face that would probably be partly covered. Vibrations are taken on a rigid slab, so by the reduced mass the stretch of a bond to one of its N, other than H's, can be a quarter or more too low. The film is taken to be this form of the crystal, though it may grow in another, or be amorphous.", "method": "Plane-wave PAW DFT in our DFT code. rev-vdW-DF2 made the structures and vibrations, from starts that learned potentials proposed, and r²SCAN+rVV10, optB88-vdW and RPBE are single points on those structures. optB88-vdW is close kin to rev-vdW-DF2, so their agreement shows little, and RPBE has no dispersion, so it binds large fragments too weakly. A star marks what is adsorbed. Each fragment is alone in its cell on a clean face, where a film that grows is crowded and rough. Energies are electronic, with no zero-point energy unless they say so. The slab is Mo72N36, with its lowest 72 atoms held, in a cell of 1.08 nm² by 27.5 Å, with a dipole correction. Its k-mesh is 2×2 shifted for structures and 3×3 shifted for energies, which are extrapolated from a Gaussian smearing of 0.2 eV. Each energy had a search for lower electronic states. rev-vdW-DF2's also tested for a magnet, and the other methods have spin only where it found one. Wavenumbers are with the slab held still, so by the reduced mass the stretch of a bond to one of its atoms is too low, by up to about half where that atom is much the lighter. Reactants and products are each at their lowest found, and apart, from runs that aren't among those timed here. Atoms count as bonded within 1.22 times the sum of their covalent radii plus 0.1 Å, and hollows of different stacking aren't told apart.", "search": "The learned potential PET-MAD began 18 scans and 40 guesses with the bonds half made, and refined the lowest, which it also tried at 24 other places. Another learned potential climbed from 32 copies of the lowest tops. DFT tried 3 of the lowest paths, and a lower one may exist. Moves between sites and conformers are taken to be faster than the step. One calculator jumped between all these structures, which is the likely cause of any warning on its trajectory's energy.", "known_errors": ["Against 15 barriers of small molecules on Ru, Rh, Ir and NiAl, derived from measurements (three are those of functionals that match molecular beams, one of them RPBE), the mean absolute error was 0.41 eV (46% of the mean size) in rev-vdW-DF2, 0.50 (55%) in r²SCAN+rVV10, 0.35 (39%) in optB88-vdW and 0.16 (18%) in RPBE. On average rev-vdW-DF2 put the 7 from the gas 0.56 eV (77%) too low, the 5 splittings on the surface 0.29 eV (31%) too low and the 3 recombinations 0.28 eV (22%) too high. In rev-vdW-DF2, 29 differences between them of over 0.2 eV (0.87 on average) were 58% off, and 86% had the right sign. So rev-vdW-DF2 missed our pass mark (0.2 eV and 25%, with differences under 50% off and 85% right in sign). RPBE met it. Trends between faces are barely tested. No measured case had a halogen, a precursor or a large ligand, or was on Mo or a silicide.", "A random 162 steps were searched again on PET-MAD alone, about three times as hard and from another seed. In rev-vdW-DF2 its top was over 0.1 eV lower (about 14% of a typical barrier) in 24, and that much higher in 11. Only 10 of the lower ones were converged saddles that lead to the products, and those were at most 0.5 eV lower.", "As a test of the program alone, VASP made r²SCAN+rVV10 single points on the same structures for 1099 steps of smaller fragments without spin. Its barriers differed from our DFT code's by a mean 0.004 eV (0.6% of their mean size), and by at most 0.03."], "outcome": "The top is a saddle that was converged on DFT's forces, with a negative curvature along its mode. DFT relaxations from its two sides gave the structures before and after it. Those could stop at 0.05 eV/Å, so either may be a shelf and no true minimum.", "top_above_the_reactants_eV": {"rev-vdW-DF2": 0.37, "r²SCAN+rVV10": 0.33, "optB88-vdW": 0.44, "RPBE": 0.59, "range": "0.26 eV, 60% of their mean size (0.11 eV without RPBE)"}, "reaction_energy_eV": {"rev-vdW-DF2": -0.43, "r²SCAN+rVV10": -0.5, "optB88-vdW": -0.35, "RPBE": -0.19, "range": "0.31 eV, 84% of their mean size (0.15 eV without RPBE)", "signs": "agree"}, "rates": {"about": "By transition-state theory, at kT/h over the highest in free energy of the top and the two sides, with no tunnelling, diffusion or count of equivalent paths. Where two fragments meet, a constant is per site, and is to be multiplied by both coverages. The adsorbate's atoms vibrate harmonically on a rigid slab, with imaginary modes and those under 50 cm⁻¹ raised to that, which understates the entropy of what is loosely bound.", "°C": [200, 300, 400], "forward": {"rev-vdW-DF2_zero_point_change_to_the_top_eV": -0.11, "rev-vdW-DF2_prefactor_over_the_top_at_300_°C_per_s": "1.0e+12", "log10_rate_constant_per_s": {"rev-vdW-DF2": [9.2, 9.7, 10.1], "r²SCAN+rVV10": [9.7, 10.1, 10.4], "optB88-vdW": [8.6, 9.2, 9.6], "RPBE": [6.9, 7.8, 8.4], "range": [2.8, 2.3, 2.0], "range_without_RPBE": [1.1, 0.9, 0.8]}}, "backward": {"rev-vdW-DF2_zero_point_change_to_the_top_eV": 0.04, "rev-vdW-DF2_prefactor_over_the_top_at_300_°C_per_s": "8.1e+12", "log10_rate_constant_per_s": {"rev-vdW-DF2": [3.9, 5.5, 6.6], "r²SCAN+rVV10": [3.7, 5.3, 6.4], "optB88-vdW": [4.1, 5.7, 6.7], "RPBE": [4.1, 5.7, 6.8], "range": [0.4, 0.4, 0.4], "range_without_RPBE": [0.4, 0.4, 0.3]}}}, "in_rev-vdW-DF2": {"apart": {"CH3CC*": "C to 4 Mo; C to 2 Mo", "CH2CC*": "C to 4 Mo; C to 2 Mo; C to 1 Mo", "H*": "H to 4 Mo"}, "along_the_path": {"before": {"eV_against_the_top_on_the_structures_mesh": -0.26, "parting_C3–H6_Å": 1.16, "bonded": "C to 4 Mo; C to 2 Mo; C to 1 Mo; H to 1 Mo"}, "top": {"eV_against_the_top_on_the_structures_mesh": 0.0, "parting_C3–H6_Å": 1.61, "bonded": "C to 4 Mo; C to 2 Mo; C to 1 Mo; H to 1 Mo"}, "after": {"eV_against_the_top_on_the_structures_mesh": -0.67, "parting_C3–H6_Å": 3.22, "bonded": "C to 4 Mo; C to 2 Mo; C to 1 Mo; H to 4 Mo"}}, "at_the_top": {"bonds_to_the_slab_Å": {"C1–Mo(s)": [2.12, 2.14, 2.34, 2.39], "C2–Mo(s)": [2.14, 2.27], "C3–Mo(s)": [2.36], "H6–Mo(s)": [1.78]}, "own_bonds_Å": {"C1–C2": 1.39, "C2–C3": 1.44, "C3–H4": 1.1, "C3–H5": 1.09}, "bader_charge_e": -1.35, "bader_charges_e": {"C1": -0.81, "C2": -0.36, "C3": -0.1, "H4": 0.05, "H5": 0.04, "H6": -0.16}, "work_function_eV": {"clean": 4.15, "with_it": 4.0}, "d_band_centre_of_the_bonded_atoms_when_clean_eV": -0.3, "largest_move_of_a_slab_atom_Å": 0.19, "wavenumbers_cm-1": "827i 184 265 284 375 401 465 508 561 909 1022 1037 1094 1364 1411 1694 2990 3068", "structure_Å": "C1 0.00 0.00 0.66; C2 -0.09 -1.18 1.40; C3 0.96 -1.78 2.16; H4 1.60 -1.12 2.75; H5 0.74 -2.74 2.65; H6 2.16 -2.46 1.32; Mo(s) 1.43 1.31 -0.26; Mo(s) -1.40 -1.64 -0.23; Mo(s) 1.49 -1.68 -0.14; Mo(s) -1.41 1.28 -0.28"}}, "doubts": ["Some of these results are doubtful; see the notes after them."], "notes_on_the_results": {"doubts": ["CH2CC* had the program's warning on its electronic state: density in vacuum."]}, "run_times": ["a search for a fragment's poses with the learned potential PET-MAD (114 atoms): 596 s on 16 vCPUs (AMD EPYC).", "a search for a step's saddles with the learned potential PET-MAD (114 atoms): 2,290 s on 16 vCPUs (Intel Xeon).", "rev-vdW-DF2 search for a saddle and its ends in our DFT code, with the learned potential PET-MAD choosing the steps, 2 runs (114 atoms): 591 to 1,498 s each on 16 vCPUs (AMD EPYC, Intel Xeon).", "rev-vdW-DF2 relaxation of a slab in our DFT code (108 atoms): 56 s on 16 vCPUs (AMD EPYC).", "rev-vdW-DF2 single point on a slab in our DFT code, with a search for lower electronic states, 3 runs (108 to 114 atoms): 31 to 1,487 s each on 16 vCPUs (AMD EPYC, Intel Xeon).", "r²SCAN+rVV10 single point on a slab in our DFT code, with a search for lower electronic states, 2 runs (108 to 114 atoms): 215 to 227 s each on 16 vCPUs (AMD EPYC).", "optB88-vdW single point on a slab in our DFT code, with a search for lower electronic states, 2 runs (108 to 114 atoms): 79 to 95 s each on 16 vCPUs (AMD EPYC, Intel Xeon).", "RPBE single point on a slab in our DFT code, with a search for lower electronic states, 2 runs (108 to 114 atoms): 122 to 132 s each on 16 vCPUs (Intel Xeon).", "searches for saddles and their ends with a learned potential, and not DFT (114 atoms): 20 s on one shared H100.", "rev-vdW-DF2 force constants of an adsorbate by finite differences in our DFT code (114 atoms): 1,090 s on 16 vCPUs (AMD EPYC)."]}